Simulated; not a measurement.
{"formula": "SrMn4O8", "space_group": "R-3m", "property": "magnetic ground state among collinear orders", "method": {"name": "r²SCAN+U (U = 1.7 eV on Mn)", "program": "dft", "known_error": "On oxides and halides with a U in our tests, it told rightly whether a magnet has a net moment or is an antiferromagnet in 158 of 184, missed measured ordered moments by 0.3 μB on average, and gave an order to 10 of 11 that really have none. Its competing phases and elements may have used any of our builds. Put on one zero, their energies agreed within 0.13 meV per atom in nine of ten, but about one magnetic run in fifty ended in another state."}, "notes": ["The moments are spins alone, and a site's is that within a sphere whose radius is about 0.4 of its atom's shortest bond.", "A label such as Mn1 counts that element's sites, in the structure's order.", "The polarisation is averaged over about 0.1 eV.", "Moments that are too large can reverse the polarisation's sign, as they do in iron."], "caution": "Some of these results are doubtful; see the notes after them.", "structure": {"cell": {"a": 5.856, "c": 18.001}, "sites": [["Sr", "3a", 0, 0, 0], ["Mn", "3b", 0, 0, 0.5], ["Mn", "9d", 0.5, 0, 0.5], ["O", "6c", 0, 0, 0.2214], ["O", "18h", 0.1528, 0.8472, 0.1107]], "relaxed_in": "r²SCAN+U (U = 1.7 eV on Mn)", "starting_structure": "a calculated one from the Alexandria database"}, "values": {"magnetic_order": "ferrimagnetic", "kind_of_order_is_decided_in_this_method": false, "net_moment_μB_per_formula_unit": 4.21, "magnetisation_T": 0.28, "site_moments_μB": {"Mn1": -4.03, "Mn2": 2.68, "O1": -0.08, "O2": -0.04}, "spin_polarisation_at_fermi_level_percent": 17, "list_of_orders": [{"order": "the ground state's order (spins opposed in all of the Mn1–Mn2 pairs at 2.95 Å and all at 6.23 Å)", "energy_meV_per_magnetic_atom": -16.4}, {"order": "spins opposed in all of the Mn1–Mn2 pairs at 2.95 Å and none at 6.23 Å", "energy_meV_per_magnetic_atom": -14.7}, {"order": "parallel spins", "energy_meV_per_magnetic_atom": 0}, {"order": "spins opposed in none of the Mn1–Mn2 pairs at 2.95 Å and all at 6.23 Å", "energy_meV_per_magnetic_atom": 2.1}]}, "ground_state": {"method": "r²SCAN+U", "program": "dft", "energy_above_hull_meV_per_atom": 74}, "notes_on_the_results": {"notes": ["By their coarse meshes of k-points, the list's energies can be several meV off.", "Another structure of this formula, one from Alexandria in space group C2/m, lies 46 meV per atom below the crystal.", "The magnetic order is undecided, since the lowest states are too close to rank with confidence. One of them has opposed spins and no net moment, and the values are for another. Spins are opposed in all of the Mn1–Mn2 pairs at 2.93 Å and in none of the Mn2–Mn2 pairs at 2.93 Å.", "This is the lowest state found from eight collinear starts. The list's distances and energies, per Mn, are from rougher runs with fewer k-points, on the structure relaxed from parallel spins. With the two compared states relaxed and with the full k-points, this state lies 19.3 meV per Mn below parallel spins. The list leaves out further states, from +10.5 up.", "The electrons with a U may settle in several states, and this is the lowest that a search found in this cell.", "It isn't a half-metal: the majority spin has a gap of 2.51 eV, but the Fermi level lies 0.05 eV above it.", "The crystal comes out as a metal with its U, which suits insulators: a U favours moments, and an order of charges or orbitals that would open a gap can be missed."]}}